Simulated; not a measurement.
{"formula": "LiReO4", "space_group": "P-1", "property": "band gap", "method": {"name": "HSE06, without phonons or spin–orbit coupling, but for the values that name the coupling", "program": "dft"}, "notes": ["The change that spin–orbit coupling makes to the gap is from HSE06 made self-consistent with it.", "Coordinates of k are in the reciprocal axes of the conventional cell."], "values": {"band_gap_eV": 5.74, "gap_type": "direct", "valence_top_at": "zone-boundary point k = (0.5, −0.5, 0)", "conduction_bottom_at": "zone-boundary point k = (0.5, −0.5, 0)", "least_direct_gap_eV": 5.74, "band_gap_with_spin_orbit_eV": 5.71, "least_direct_gap_with_spin_orbit_eV": 5.71}, "structure": {"cell": {"a": 6.907, "b": 8.411, "c": 9.675, "alpha": 96.77, "beta": 106.96, "gamma": 101.44}, "sites": [["Li", "2i", 0.0345, 0.1187, 0.2858], ["Li", "2i", 0.2547, 0.6986, 0.9104], ["Li", "2i", 0.4648, 0.3091, 0.509], ["Re", "2i", 0.0243, 0.2937, 0.6219], ["Re", "2i", 0.2973, 0.4046, 0.1598], ["Re", "2i", 0.4946, 0.0074, 0.2441], ["O", "2i", 0.0181, 0.1198, 0.7011], ["O", "2i", 0.0576, 0.279, 0.147], ["O", "2i", 0.1376, 0.2767, 0.4837], ["O", "2i", 0.1606, 0.4673, 0.7541], ["O", "2i", 0.2279, 0.6916, 0.4559], ["O", "2i", 0.2513, 0.5687, 0.0766], ["O", "2i", 0.2707, 0.8728, 0.7574], ["O", "2i", 0.344, 0.9103, 0.0691], ["O", "2i", 0.3582, 0.1296, 0.3173], ["O", "2i", 0.4296, 0.297, 0.0719], ["O", "2i", 0.4457, 0.478, 0.3431], ["O", "2i", 0.4544, 0.1394, 0.6504]], "relaxed_in": "r²SCAN", "starting_structure": "a measured one from the Crystallography Open Database"}, "ground_state": {"method": "r²SCAN", "program": "dft", "energy_above_hull_meV_per_atom": 0, "band_gap_eV": 4.64, "band_gap_with_spin_orbit_eV": 4.61, "magnetic_order": "none"}, "notes_on_the_results": {"on_the_method": {"known_error": "In our tests on 35 oxides of early transition metals to which it gave over 4 eV, HSE06's gap was always wider than the measured one, mostly an edge of absorption, by 1.0 eV on average."}}, "run_times": {"this_property": ["HSE06 single point with band energies, 2 runs (36 atoms, 12 k-points): 32 s (bands at 2 k-points) and 51 s (bands at 9 k-points) on 16 vCPUs (AMD EPYC).", "HSE06+SOC single point with band energies (36 atoms, 12 k-points, bands at 2 k-points): 8.5 min on 8 vCPUs (AMD EPYC).", "Together these used 90 vCPU-minutes."]}}